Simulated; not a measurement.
{"formula": "Ba2V2TeO10", "space_group": "Pbca", "property": "relaxed structure and formation energy", "method": {"name": "r²SCAN", "program": "dft", "known_error": "On oxides and halides in our tests, it missed measured formation enthalpies by 0.07 eV per atom and volumes by 1% on average. Its competing phases and elements may have used any of our builds. Put on one zero, their energies agreed within 0.13 meV per atom in nine of ten, but about one magnetic run in fifty ended in another state."}, "notes": ["A learned potential took the relaxation's first steps, and DFT finished it. No distortion of lower symmetry was looked for, except any that an order of spins or orbitals brings, so the crystal may be unstable against one.", "The values with spin–orbit coupling rest on a further run, with no atom moved. All the others leave it out.", "The hull is built from a list of measured and predicted phases of these elements, in the same method. Most of those were relaxed by a learned potential and then loosely by DFT, which in a few left the potential's cell as it was.", "In our tests the cohesive energies of 22 transition metals missed by 0.4 eV per atom on average, and a compound carries its elements' errors in proportion.", "A label such as O1 counts that element's sites, in the structure's order.", "The formation energy is relative to bcc Ba, bcc V, trigonal Te and O₂ molecules.", "Our list of phases has no other structure of this formula, so none was compared.", "In our tests on thirteen oxides of pentavalent V, the gap in r²SCAN was from 13% narrower than the measured one to 30% wider, and more often wider."], "structure": {"cell": {"a": 7.184, "b": 12.254, "c": 9.576}, "sites": [["Ba", "8c", 0.0219, 0.1454, 0.3954], ["V", "8c", 0.2235, 0.101, 0.7601], ["Te", "4a", 0, 0, 0], ["O", "8c", 0.0652, 0.5835, 0.8309], ["O", "8c", 0.0904, 0.1372, 0.9274], ["O", "8c", 0.1214, 0.5591, 0.3423], ["O", "8c", 0.2228, 0.2269, 0.6975], ["O", "8c", 0.2366, 0.5157, 0.6006]], "relaxed_in": "r²SCAN", "before_relaxation": {"source": "a guess, made by putting other elements into another crystal's structure, and relaxing or resizing it with learned potentials", "space_group": "Pbca", "cell": {"a": 7.163, "b": 12.381, "c": 9.751}, "sites": [["Ba", "8c", 0.0187, 0.1447, 0.3926], ["V", "8c", 0.2232, 0.099, 0.7611], ["Te", "4a", 0, 0, 0], ["O", "8c", 0.0638, 0.5806, 0.8298], ["O", "8c", 0.0915, 0.135, 0.9276], ["O", "8c", 0.1195, 0.5596, 0.3438], ["O", "8c", 0.2216, 0.2261, 0.7038], ["O", "8c", 0.2354, 0.518, 0.5998]]}}, "values": {"formation_energy_eV_per_atom": -2.53, "energy_above_hull_meV_per_atom": 0, "cohesive_energy_eV_per_atom": 5.47, "band_gap_eV": 3.06, "gap_is_direct": false, "least_direct_gap_eV": 3.1, "density_g_per_cm3": 5.23, "volume_Å3_per_atom": 14.05, "magnetic_order": "none", "formation_energy_with_spin_orbit_eV_per_atom": -2.525, "band_gap_with_spin_orbit_eV": 3.06, "least_direct_gap_with_spin_orbit_eV": 3.1, "dimensions_of_bonding": 3, "is_polar": false, "nearest_neighbours_Å": {"V–O": 1.65, "Te–O": 1.89, "Ba–O": 2.71}, "neighbours": {"Ba": "10 O at 2.71 to 3.38 Å [1 more O at 3.54 Å]", "V": "6 O (4 at 1.65 to 1.92 and 2 at 2.24 to 2.26 Å) [VO₆ octahedron, uneven bonds, angles 75 to 106°]", "Te": "6 O (2 at 1.89, 2 at 1.93 and 2 at 1.96 Å) [TeO₆ octahedron, angles 84 to 96°]", "O1": "2 V at 1.68 and 2.26 Å (132° apart) and 2 Ba at 2.80 and 2.89 Å", "O2": "1 V at 1.92 Å, 1 Te at 1.93 Å (V–O–Te 106°) and 1 Ba at 2.73 Å", "O3": "1 Te at 1.89 Å, 1 V at 2.24 Å (Te–O–V 96°) and 2 Ba at 2.71 and 2.82 Å", "O4": "1 V at 1.65 Å and 3 Ba (1 at 2.80, 1 at 2.85 and 1 at 3.38 Å)", "O5": "1 V at 1.87 Å, 1 Te at 1.96 Å (V–O–Te 126°) and 2 Ba at 2.85 and 3.06 Å"}, "shortest_distances_of_other_pairs_Å": {"V–V": 3.6, "Ba–V": 3.66}, "lowest_mixture_of_other_formulas": [{"formula": "Ba2V2O7", "space_group": "P-1", "share_of_atoms": 0.367, "formation_energy_eV_per_atom": -3.049, "structure_is_from": "the Materials Project"}, {"formula": "BaTe2O7", "space_group": "P2/c", "share_of_atoms": 0.333, "formation_energy_eV_per_atom": -1.552, "structure_is_from": "our own calculations"}, {"formula": "BaV2O6", "space_group": "C222", "share_of_atoms": 0.3, "formation_energy_eV_per_atom": -2.843, "structure_is_from": "the Materials Project"}], "energy_above_that_mixture_meV_per_atom": -42}, "notes_on_the_results": {"notes": ["Through its 10 O, Ba shares faces with 1 Ba and 2 V, edges with 2 Ba, 2 V and 1 Te, and corners with 4 Ba, 2 V and 3 Te. Through its 6 O, V shares faces with 2 Ba, edges with 2 Ba and 1 Te, and corners with 2 Ba, 2 V (V–O–V 132°) and 1 Te. Through its 6 O, Te shares edges with 2 Ba and 2 V, and corners with 6 Ba and 2 V.", "The relaxed crystal is itself among the listed phases, one built by analogy with a form of Ba₂Nb₂TeO₁₀.", "No moments survive from a start with parallel spins.", "The band gap is indirect, from a point near k = (0.27, 0, 0.11) to Γ. At their nearest, the two edges' k-points lie 0.25 Å⁻¹ apart. The least direct gap lies at a point near k = (0.1, 0.03, 0.15). Here k is in the reciprocal axes of the conventional cell."]}, "run_times": {"relaxation_and_ground_state": ["The learned potential PET-OMat, first guess at the structure, which DFT may not use (60 atoms): 14 s on 4 vCPUs (AMD EPYC).", "r²SCAN single point, 2 runs (60 atoms): 16 s (48 k-points) and 19 s (12 k-points, spin-polarised) on 16 vCPUs (AMD EPYC).", "r²SCAN single point (60 atoms, 12 k-points): 26 s on 4 vCPUs (AMD EPYC).", "r²SCAN relaxation (60 atoms, 12 k-points, 9 steps): 27 s on 16 vCPUs (AMD EPYC).", "r²SCAN single point with band energies, 3 runs (60 atoms, 12 k-points): from 26 s (bands at 26 k-points) to 36 s (bands at 47 k-points) on 16 vCPUs (AMD EPYC), summing to 88 s.", "r²SCAN+SOC single point with band energies (60 atoms, 12 k-points, bands at 15 k-points): 65 s on 16 vCPUs (AMD EPYC).", "Together these used 60 vCPU-minutes."]}}